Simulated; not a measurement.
{"step": "Ru(acac)(CO)* → Ru(acac)* + CO*", "abbreviations": {"acac": "acetylacetonate, C5H7O2"}, "face": "CsCl-type RuSi(110)", "about": "Part of a network of reactions for the thermal atomic layer deposition of RuSi on itself. The slab was cut from the crystal at rev-vdW-DF2's lattice (a = 2.931 Å), and is 6.3 Å thick, with its lowest 50% of atoms held and Ru and Si outermost. In rev-vdW-DF2 it had the lowest surface energy of 8 endings of 5 low-index faces that aren't polar, each in its smallest cell, at chemical potentials midway between those of the film's equilibria with its two neighbouring solids. In rev-vdW-DF2's tests of this slab with Cl, CO and an adatom, a finer k-mesh than the energies' moved an energy of adsorption by up to 0.03 eV (1.5%), a wider cell (where the site was the same) by 0.02 eV (1.1%), and more held layers by 0.04 eV (2.2%), where the percentages are of those energies' mean size. The film is taken to be this form of the crystal, though it may grow in another, or be amorphous.", "method": "Plane-wave PAW DFT in our DFT code. rev-vdW-DF2 made the structures and vibrations, from starts that learned potentials proposed, and r²SCAN+rVV10, optB88-vdW and RPBE are single points on those structures. optB88-vdW is close kin to rev-vdW-DF2, so their agreement shows little, and RPBE has no dispersion, so it binds large fragments too weakly. A star marks what is adsorbed. Each fragment is alone in its cell on a clean face, where a film that grows is crowded and rough. Energies are electronic, with no zero-point energy unless they say so. The slab is Ru56Si56, with its lowest 56 atoms held, in a cell of 1.70 nm² by 25 Å, with a dipole correction. Its k-mesh is 2×2 shifted for structures and 3×3 for energies, which are extrapolated from a Gaussian smearing of 0.2 eV. Each energy had a search for lower electronic states. rev-vdW-DF2's also tested for a magnet, and the other methods have spin only where it found one. Wavenumbers are with the slab held still, so by the reduced mass the stretch of a bond to one of its atoms is too low, by up to about half where that atom is much the lighter. Reactants and products are each at their lowest found, and apart, from runs that aren't among those timed here. Atoms count as bonded within 1.22 times the sum of their covalent radii plus 0.1 Å, and hollows of different stacking aren't told apart.", "search": "The learned potential PET-MAD began 18 scans and 40 guesses with the bonds half made, and refined the lowest, which it also tried at 24 other places. Another learned potential climbed from 32 copies of the lowest tops. DFT tried 4 of the lowest paths, and a lower one may exist. Moves between sites and conformers are taken to be faster than the step. One calculator jumped between all these structures, which is the likely cause of any warning on its trajectory's energy.", "known_errors": ["Against 15 barriers of small molecules on Ru, Rh, Ir and NiAl, derived from measurements (three are those of functionals that match molecular beams, one of them RPBE), the mean absolute error was 0.41 eV (46% of the mean size) in rev-vdW-DF2, 0.50 (55%) in r²SCAN+rVV10, 0.35 (39%) in optB88-vdW and 0.16 (18%) in RPBE. On average rev-vdW-DF2 put the 7 from the gas 0.56 eV (77%) too low, the 5 splittings on the surface 0.29 eV (31%) too low and the 3 recombinations 0.28 eV (22%) too high. In rev-vdW-DF2, 29 differences between them of over 0.2 eV (0.87 on average) were 58% off, and 86% had the right sign. So rev-vdW-DF2 missed our pass mark (0.2 eV and 25%, with differences under 50% off and 85% right in sign). RPBE met it. Trends between faces are barely tested. No measured case had a halogen, a precursor or a large ligand, or was on Mo or a silicide.", "In all 26 whole reactions that were checked against tabulated enthalpies (of metal halides, carbonyls and RuO₄), all four methods put the way from the gaseous precursor to the film too far uphill, by a mean 1.6 to 1.9 eV a molecule (47% to 57% of the mean size). Their spread doesn't show this error, and how it's shared among the steps is unknown.", "A random 162 steps were searched again on PET-MAD alone, about three times as hard and from another seed. In rev-vdW-DF2 its top was over 0.1 eV lower (about 14% of a typical barrier) in 24, and that much higher in 11. Only 10 of the lower ones were converged saddles that lead to the products, and those were at most 0.5 eV lower.", "As a test of the program alone, VASP made r²SCAN+rVV10 single points on the same structures for 1099 steps of smaller fragments without spin. Its barriers differed from our DFT code's by a mean 0.004 eV (0.6% of their mean size), and by at most 0.03."], "outcome": "The top is a saddle that was converged on DFT's forces, with a negative curvature along its mode. DFT relaxations from its two sides gave the structures before and after it. Those could stop at 0.05 eV/Å, so either may be a shelf and no true minimum.", "top_above_the_reactants_eV": {"rev-vdW-DF2": 0.9, "r²SCAN+rVV10": 1.03, "optB88-vdW": 0.81, "RPBE": 0.42, "range": "0.61 eV, 77% of their mean size (0.22 eV without RPBE)"}, "reaction_energy_eV": {"rev-vdW-DF2": 0.49, "r²SCAN+rVV10": 0.55, "optB88-vdW": 0.45, "RPBE": -0.34, "range": "0.89 eV, 195% of their mean size (0.10 eV without RPBE)", "signs": "differ, but only by RPBE's"}, "rates": {"about": "By transition-state theory, at kT/h over the highest in free energy of the top and the two sides, with no tunnelling, diffusion or count of equivalent paths. Where two fragments meet, a constant is per site, and is to be multiplied by both coverages. The adsorbate's atoms vibrate harmonically on a rigid slab, with imaginary modes and those under 50 cm⁻¹ raised to that, which understates the entropy of what is loosely bound.", "°C": [200, 300, 400], "forward": {"rev-vdW-DF2_zero_point_change_to_the_top_eV": -0.01, "rev-vdW-DF2_prefactor_over_the_top_at_300_°C_per_s": "4.3e+13", "log10_rate_constant_per_s": {"rev-vdW-DF2": [4.2, 5.9, 7.0], "r²SCAN+rVV10": [2.8, 4.7, 6.1], "optB88-vdW": [5.1, 6.7, 7.7], "RPBE": [9.2, 10.1, 10.6], "range": [6.4, 5.4, 4.5], "range_without_RPBE": [2.3, 2.0, 1.6]}}, "backward": {"rev-vdW-DF2_zero_point_change_to_the_top_eV": -0.03, "rev-vdW-DF2_prefactor_over_the_top_at_300_°C_per_s": "2.0e+12", "log10_rate_constant_per_s": {"rev-vdW-DF2": [8.2, 9.0, 9.5], "r²SCAN+rVV10": [7.6, 8.4, 9.0], "optB88-vdW": [8.8, 9.4, 9.9], "RPBE": [4.5, 5.9, 6.9], "range": [4.3, 3.5, 3.0], "range_without_RPBE": [1.2, 1.0, 0.9]}}}, "in_rev-vdW-DF2": {"apart": {"Ru(acac)(CO)*": "Ru to 2 Ru and 2 Si; C to 1 Ru (×2)", "Ru(acac)*": "Ru to 2 Ru and 2 Si", "CO*": "C to 1 Ru"}, "along_the_path": {"before": {"eV_against_the_top_on_the_structures_mesh": -0.43, "parting_Ru1–C16_Å": 1.95, "bonded": "Ru to 2 Ru and 1 Si; C to 1 Ru (×2)"}, "top": {"eV_against_the_top_on_the_structures_mesh": 0.0, "parting_Ru1–C16_Å": 2.28, "bonded": "Ru to 2 Ru and 2 Si; C to 1 Ru"}, "after": {"eV_against_the_top_on_the_structures_mesh": -0.4, "parting_Ru1–C16_Å": 3.62, "bonded": "Ru to 2 Ru and 2 Si; C to 1 Ru"}}, "at_the_top": {"bonds_to_the_slab_Å": {"Ru1–Si(s)": [2.24, 2.56], "Ru1–Ru(s)": [2.7, 3.09], "C16–Ru(s)": [1.97]}, "own_bonds_Å": {"C2–C6": 1.5, "Ru1–O7": 2.02, "C6–O7": 1.3, "C6–C8": 1.39, "C8–C10": 1.41, "C10–C11": 1.5, "Ru1–O15": 2.09, "C10–O15": 1.28, "Ru1–C16": 2.28, "C16–O17": 1.18}, "bader_charge_e": -0.65, "bader_charges_e": {"Ru1": 0.19, "C2": 0.02, "C6": 0.7, "O7": -1.08, "C8": -0.04, "C10": 0.77, "C11": 0.01, "O15": -1.09, "C16": 0.76, "O17": -1.09}, "work_function_eV": {"clean": 5.13, "with_it": 4.67}, "d_band_centre_of_the_bonded_atoms_when_clean_eV": -1.32, "largest_move_of_a_slab_atom_Å": 0.35, "wavenumbers_cm-1": "53i 35 41 52 75 80 84 112 137 155 162 165 192 239 252 262 286 369 408 429 433 525 584 640 666 774 930 933 1000 1007 1013 1016 1175 1256 1342 1345 1363 1410 1415 1422 1434 1502 1534 1833 2930 2935 3003 3004 3055 3056 3116", "structure_Å": "Ru1 0.00 0.00 1.71; C2 3.37 -0.81 4.26; H3 3.44 0.19 4.71; H4 4.10 -0.84 3.43; H5 3.63 -1.57 5.00; C6 1.99 -1.01 3.70; O7 1.60 -0.03 2.95; C8 1.26 -2.16 3.98; H9 1.73 -2.91 4.62; C10 -0.07 -2.37 3.59; C11 -0.81 -3.60 4.05; H12 -0.26 -4.16 4.81; H13 -1.80 -3.32 4.43; H14 -0.98 -4.25 3.17; O15 -0.75 -1.59 2.84; C16 -2.20 0.56 1.92; O17 -2.42 0.97 3.00; Si(s) 1.86 0.85 0.18; Si(s) -0.33 -1.12 -0.20; Ru(s) -0.36 1.90 -0.18; Ru(s) -2.61 0.07 0.06"}}, "notes": ["Whatever has over nine atoms other than H is in a wider cell than the rest. Each energy is taken against its own cell's clean slab."], "run_times": ["a search for a fragment's poses with the learned potential PET-MAD (129 atoms): 1,066 s on 16 vCPUs (AMD EPYC).", "a search for a step's saddles with the learned potential PET-MAD (129 atoms): 1,854 s on 16 vCPUs (Intel Xeon).", "rev-vdW-DF2 search for a saddle and its ends in our DFT code, with the learned potential PET-MAD choosing the steps, 2 runs (129 atoms): 1,331 to 3,935 s each on 16 vCPUs (AMD EPYC, Intel Xeon).", "rev-vdW-DF2 relaxation of a slab in our DFT code (112 atoms): 51 s on 16 vCPUs (AMD EPYC).", "rev-vdW-DF2 single point on a slab in our DFT code, with a search for lower electronic states, 3 runs (112 to 129 atoms): 32 to 598 s each on 16 vCPUs (AMD EPYC).", "r²SCAN+rVV10 single point on a slab in our DFT code, with a search for lower electronic states, 2 runs (112 to 129 atoms): 232 to 310 s each on 16 vCPUs (AMD EPYC).", "optB88-vdW single point on a slab in our DFT code, with a search for lower electronic states, 2 runs (112 to 129 atoms): 64 to 132 s each on 16 vCPUs (AMD EPYC).", "RPBE single point on a slab in our DFT code, with a search for lower electronic states, 2 runs (112 to 129 atoms): 51 to 61 s each on 16 vCPUs (AMD EPYC).", "searches for saddles and their ends with a learned potential, and not DFT (129 atoms): 12 s on one shared H100.", "rev-vdW-DF2 force constants of an adsorbate by finite differences in our DFT code, 3 runs (129 atoms): 1,234 to 3,156 s each on 16 vCPUs (Intel Xeon)."]}